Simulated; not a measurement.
{"formula": "Y2NpN4", "space_group": "Pbam", "property": "Bader charges", "method": {"name": "r²SCAN, with Bader's analysis of the density", "program": "our DFT code", "known_error": "In our tests on over 100 crystals, our DFT code's and VASP's mean charges of an element differed by 0.01 e in the median, and by about 0.3 e at most, in perchlorates, where our DFT code's match a calculation with all the electrons."}, "notes": ["A Bader charge is not an oxidation state: in a salt it's usually smaller, and in an alloy it also counts how the atoms share the space.", "Our own script averages the atoms' charges, and gives any maximum of the density on a bond between two like atoms of a non-metal or metalloid to those atoms.", "The values leave out spin–orbit coupling.", "The remaining notes are on the crystal's structure and ground state.", "A partly filled 5f shell has several states in r²SCAN, and a calculation can end in one that is up to 0.1 eV per atom above the lowest, with another gap and another ranking of the magnetic orders.", "The ground state's moments on neptunium are the spins alone, without the orbital moments that spin–orbit coupling brings. The real moments on neptunium, and their order, may be quite different, or they may vanish.", "r²SCAN puts the filled 5f levels of neptunium too high and the empty ones too low, so the real gap may be much wider than r²SCAN's.", "With spin–orbit coupling a gap in r²SCAN is usually too narrow, so it needn't be nearer the real one than the gap without.", "r²SCAN can choose the wrong magnetic order, or give one to a crystal that really has none."], "values": {"mean_charges_e": {"Y": 2.02, "Np": 2.34, "N": -1.59}, "mean_basin_volumes_Å3": {"Y": 13.1, "Np": 14.7, "N": 14.3}}, "structure": {"cell": {"a": 5.808, "b": 9.597, "c": 3.519}, "sites": [["Y", "4g", 0.0694, 0.3219, 0], ["Np", "2b", 0, 0, 0.5], ["N", "4g", 0.2307, 0.0473, 0], ["N", "4h", 0.1393, 0.807, 0.5]], "relaxed_in": "r²SCAN", "starting_structure": "a calculated one from the Alexandria database"}, "ground_state": {"method": "r²SCAN", "program": "our DFT code", "energy_above_hull_meV_per_atom": 0, "magnetic_order": "antiferromagnetic"}, "run_times": {"this_property": ["Our DFT code, r²SCAN single point with Bader charges (28 atoms, 96 k-points, spin-polarised): 27 s on 16 vCPUs (AMD EPYC)."]}}